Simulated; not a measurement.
{"formula": "TmAgP2Se6", "space_group": "P-31c", "property": "infrared spectrum", "method": {"name": "r²SCAN+rVV10, from the harmonic vibrations at Γ and the Born charges, with the response to a field in r²SCAN", "program": "our DFT code", "known_error": "In our tests of r²SCAN on 200 measured infrared and Raman lines of 41 crystals, half of the frequencies were within 1.6% and nine in ten within 7%, soft ones worst, but no intensity was compared with a measurement; none of those tests used our PAW files with 4f in the core."}, "notes": ["By symmetry, the optical modes are 4A1g + 10Eg, seen in Raman spectra alone; 5A2u + 9Eu, seen in infrared spectra alone; and 4A1u + 6A2g, seen in neither.", "Only a few kinds of bond are examined in naming a mode's motion, so it may also stretch others.", "The lines are at their harmonic, transverse frequencies. Stability away from Γ wasn't calculated. Intensities are areas, averaged over directions and for a mole of the formula as it's written. A relative one has the largest as 100, and is null where symmetry forbids the line. Brackets give the direction of the field that is absorbed. Only the main shares of the kinetic energy are given.", "The remaining notes are on the crystal's structure and ground state.", "Tm is calculated as trivalent, with its 4f electrons held in the core, so their moment and levels are left out. Its PAW file is pslibrary's, regenerated with an added f projector that was set by agreement with VASP.", "Tm's empty 4f level may really lie below the conduction band, and narrow the gap.", "r²SCAN+rVV10 puts Cu's and Ag's filled d levels too high, so such a compound's gap is typically 0.6 to 1.1 eV too narrow, and can close."], "values": {"infrared_active_lines": 14, "strongest_line_cm-1": 435, "its_intensity_km_per_mol": 1199, "total_intensity_km_per_mol": 1768, "highest_polar_longitudinal_frequency_cm-1": 454, "lines": [{"frequency_cm-1": 22, "symmetry": "Eg", "relative_intensity": null, "raman_active": true, "kinetic_energy": "Ag 42%, Se 41%"}, {"frequency_cm-1": 22, "symmetry": "A2u (∥ c)", "relative_intensity": 0, "raman_active": false, "kinetic_energy": "Ag 52%, Se 31%, Tm 16%"}, {"frequency_cm-1": 23, "symmetry": "A2g", "relative_intensity": null, "raman_active": false, "kinetic_energy": "Ag 68%, Se 29%"}, {"frequency_cm-1": 31, "symmetry": "Eu (⊥ c)", "relative_intensity": 2, "raman_active": false, "kinetic_energy": "Ag 80%", "motion": "stretches Ag–Se"}, {"frequency_cm-1": 34, "symmetry": "Eg", "relative_intensity": null, "raman_active": true, "kinetic_energy": "Ag 53%, Se 25%, Tm 18%"}, {"frequency_cm-1": 40, "symmetry": "A2g", "relative_intensity": null, "raman_active": false, "kinetic_energy": "Se 54%, Tm 40%"}, {"frequency_cm-1": 69, "symmetry": "Eu (⊥ c)", "relative_intensity": 2, "raman_active": false, "kinetic_energy": "Se 85%"}, {"frequency_cm-1": 71, "symmetry": "Eg", "relative_intensity": null, "raman_active": true, "kinetic_energy": "Se 87%"}, {"frequency_cm-1": 76, "symmetry": "A2u (∥ c)", "relative_intensity": 0, "raman_active": false, "kinetic_energy": "Se 54%, Ag 33%", "motion": "stretches Ag–Se"}, {"frequency_cm-1": 82, "symmetry": "A2g", "relative_intensity": null, "raman_active": false, "kinetic_energy": "Se 61%, Ag 29%", "motion": "stretches Ag–Se"}, {"frequency_cm-1": 95, "symmetry": "Eu (⊥ c)", "relative_intensity": 6, "raman_active": false, "kinetic_energy": "Se 67%, Tm 27%"}, {"frequency_cm-1": 97, "symmetry": "Eg", "relative_intensity": null, "raman_active": true, "kinetic_energy": "Se 64%, Tm 30%"}, {"frequency_cm-1": 100, "symmetry": "A1u", "relative_intensity": null, "raman_active": false, "kinetic_energy": "Se 100%", "motion": "bends P₂Se₆ groups"}, {"frequency_cm-1": 101, "symmetry": "A1g", "relative_intensity": null, "raman_active": true, "kinetic_energy": "Se 100%", "motion": "bends P₂Se₆ groups"}, {"frequency_cm-1": 117, "symmetry": "Eg", "relative_intensity": null, "raman_active": true, "kinetic_energy": "Se 92%", "motion": "bends P₂Se₆ groups"}, {"frequency_cm-1": 117, "symmetry": "Eu (⊥ c)", "relative_intensity": 6, "raman_active": false, "kinetic_energy": "Se 94%", "motion": "bends P₂Se₆ groups"}, {"frequency_cm-1": 125, "symmetry": "A2g", "relative_intensity": null, "raman_active": false, "kinetic_energy": "Se 44%, Tm 30%, P 25%"}, {"frequency_cm-1": 126, "symmetry": "A2u (∥ c)", "relative_intensity": 0, "raman_active": false, "kinetic_energy": "Se 44%, Tm 34%, P 21%"}, {"frequency_cm-1": 137, "symmetry": "Eu (⊥ c)", "relative_intensity": 4, "raman_active": false, "kinetic_energy": "Se 79%", "motion": "bends P₂Se₆ groups"}, {"frequency_cm-1": 137, "symmetry": "Eg", "relative_intensity": null, "raman_active": true, "kinetic_energy": "Se 83%", "motion": "bends P₂Se₆ groups"}, {"frequency_cm-1": 149, "symmetry": "A1u", "relative_intensity": null, "raman_active": false, "kinetic_energy": "Se 98%", "motion": "bends P₂Se₆ groups"}, {"frequency_cm-1": 154, "symmetry": "A1g", "relative_intensity": null, "raman_active": true, "kinetic_energy": "Se 99%", "motion": "bends P₂Se₆ groups"}, {"frequency_cm-1": 157, "symmetry": "Eu (⊥ c)", "relative_intensity": 4, "raman_active": false, "kinetic_energy": "Se 93%", "motion": "bends P₂Se₆ groups"}, {"frequency_cm-1": 161, "symmetry": "Eg", "relative_intensity": null, "raman_active": true, "kinetic_energy": "Se 96%", "motion": "bends P₂Se₆ groups"}, {"frequency_cm-1": 169, "symmetry": "Eu (⊥ c)", "relative_intensity": 17, "raman_active": false, "kinetic_energy": "Se 78%, Tm 18%", "motion": "bends P₂Se₆ groups"}, {"frequency_cm-1": 172, "symmetry": "Eg", "relative_intensity": null, "raman_active": true, "kinetic_energy": "Se 78%, Tm 20%", "motion": "bends P₂Se₆ groups"}, {"frequency_cm-1": 203, "symmetry": "A2u (∥ c)", "relative_intensity": 2, "raman_active": false, "kinetic_energy": "Se 75%, Tm 21%", "motion": "stretches Tm–Se"}, {"frequency_cm-1": 205, "symmetry": "A2g", "relative_intensity": null, "raman_active": false, "kinetic_energy": "Se 74%, Tm 22%", "motion": "stretches Tm–Se"}, {"frequency_cm-1": 219, "symmetry": "A1g", "relative_intensity": null, "raman_active": true, "kinetic_energy": "Se 97%", "motion": "stretches P–P"}, {"frequency_cm-1": 221, "symmetry": "A1u", "relative_intensity": null, "raman_active": false, "kinetic_energy": "Se 97%", "motion": "stretches P–P"}, {"frequency_cm-1": 309, "symmetry": "A2u (∥ c)", "relative_intensity": 3, "raman_active": false, "kinetic_energy": "P 60%, Se 38%", "motion": "stretches P–Se symmetrically"}, {"frequency_cm-1": 309, "symmetry": "A2g", "relative_intensity": null, "raman_active": false, "kinetic_energy": "P 60%, Se 38%", "motion": "stretches P–Se symmetrically"}, {"frequency_cm-1": 435, "symmetry": "Eu (⊥ c)", "relative_intensity": 100, "raman_active": false, "kinetic_energy": "P 81%, Se 19%", "motion": "stretches P–Se antisymmetrically"}, {"frequency_cm-1": 436, "symmetry": "Eg", "relative_intensity": null, "raman_active": true, "kinetic_energy": "P 81%, Se 19%", "motion": "stretches P–Se antisymmetrically"}, {"frequency_cm-1": 445, "symmetry": "Eg", "relative_intensity": null, "raman_active": true, "kinetic_energy": "P 85%, Se 15%", "motion": "stretches P–Se antisymmetrically"}, {"frequency_cm-1": 445, "symmetry": "Eu (⊥ c)", "relative_intensity": 1, "raman_active": false, "kinetic_energy": "P 85%", "motion": "stretches P–Se antisymmetrically"}, {"frequency_cm-1": 471, "symmetry": "A1g", "relative_intensity": null, "raman_active": true, "kinetic_energy": "P 95%", "motion": "stretches P–Se symmetrically"}, {"frequency_cm-1": 474, "symmetry": "A1u", "relative_intensity": null, "raman_active": false, "kinetic_energy": "P 95%", "motion": "stretches P–Se symmetrically"}]}, "structure": {"cell": {"a": 6.555, "c": 13.473}, "sites": [["Ag", "2c", "1/3", "2/3", 0.25], ["Tm", "2a", 0, 0, 0.25], ["P", "4f", "1/3", "2/3", 0.6663], ["Se", "12i", 0.02, 0.3423, 0.6177]], "relaxed_in": "r²SCAN+rVV10", "starting_structure": "a calculated one from the Materials Project"}, "ground_state": {"method": "r²SCAN+rVV10", "program": "our DFT code", "energy_above_hull_meV_per_atom": 0, "magnetic_order_without_4f_moments": "none"}, "notes_on_the_results": {"notes": ["The Born charges, as means over directions and each element's atoms, are 1.34 for Ag, 3.18 for Tm, 1.98 for P and −1.41 for Se. A line's dipole needn't follow from the mean Born charges, since their principal values run from 0.91 to 1.56 for Ag, from 1.88 to 3.82 for Tm, from 0.46 to 2.73 for P and from −2.34 to −0.60 for Se."]}, "run_times": {"this_property": ["Our DFT code, r²SCAN+rVV10 finite-difference Γ-point phonons with their ground state (20 atoms, 32 k-points): 7.3 min on 16 vCPUs (AMD EPYC).", "Our DFT code, r²SCAN DFPT permittivity and Born charges with their ground state (20 atoms, 32 k-points, 256-point k-mesh for the field's response in a reduced basis): 8.0 min on 16 vCPUs (AMD EPYC).", "Together these used 4.1 vCPU-hours."]}}